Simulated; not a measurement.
{"material": "P6₃/mmc CuS(0001) on Imm2 Cu₂GeTe₃(101)", "family": "joints between two conductors", "design": {"substrate": "Cu2GeTe3", "film": "CuS", "fit": 1}, "method": "One abrupt interface between two stoichiometric slabs in vacuum, at 0 K, with the film strained to the substrate. Indices are on the axes of each space group's standard setting. Each crystal was relaxed beforehand in r²SCAN+rVV10 in VASP. The learned potential PET-MAD ranked its faces and endings, and with D3 chose the arrangement, and but for magnetic metals and some other magnets set the film's thinning and inner displacements and each slab's far face, which DFT holds as they are. r²SCAN+rVV10 in our DFT code (PAW, 480 eV, dipole correction) relaxed up to 6 Å on each side of the interface, and the same atoms of each slab alone, for up to three pairs of endings. The values are those of the pair whose joined cell has the lowest energy in that DFT, once their unlike far faces are allowed for. The joined cells have the same atoms, and what one far face costs more than another is taken from single points of the same method, on slabs as wide as one repeat of the ending, which have those far faces, as the potential relaxed them, under the same top.", "check_against_measurements": {"summary": "The works were compared with published values for 30 pairs. The 6 pairs of solid elements, whose values rest on estimated surface energies, were 0.27 J/m² off (root mean square), but the 24 of a metal on a carbide, nitride or boride, mostly measured as liquid drops and then raised by 28% (the median by which the solid metals' calculated surface energies exceed their liquids' measured surface tensions), were 1.3 J/m² too high on average, and their differences hardly beat predicting none (1.15 against 1.26 J/m²). The work functions of 41 faces, nearly all of elements, were 0.31 eV off, and 0.11 eV too low on average. Works between other compounds, and the distance, are unchecked. About a fifth of the library was added after this comparison: most of its magnets, ordered alloys and semimetals, every crystal of over 24 atoms, and those with Pr, Nd or a noble gas.", "properties": {"work of separation": {"bar": "missed, with an error in a change of 1.18 J/m², against a bar of 0.45 and 1.44 for predicting no change", "least_change_taken_as_resolved": "1.45 J/m²"}, "contact potential": {"bar": "missed, with an error in a change of 0.41 eV, against a bar of 0.30 and 0.82 for predicting no change", "least_change_taken_as_resolved": "0.45 eV"}}}, "warnings": ["Nothing tests how far the two crystals would react in time, or whether this interface could be grown. Other faces, endings or oxygen contents can give very different values."], "caution": "Some of these results are doubtful; see the notes after them.", "substrate": {"formula": "Cu2GeTe3", "space_group": "Imm2", "lattice_lengths_A": [4.28, 12.592, 5.886], "face": "(101)", "cells_in_the_ending": 1, "outer_planes_before_relaxing": "Cu₂Ge, Te₃ at 0.9 Å", "on_the_relaxed_bare_face": "each element's outermost atom lies at a depth of 0.0 Å for Ge, 1.1 Å for Cu and 1.3 Å for Te", "bare_work_function_eV": 4.61}, "film": {"formula": "CuS", "space_group": "P6_3/mmc", "lattice_lengths_A": [3.755, 3.755, 16.253], "face": "(0001)", "cells_in_the_ending": 1, "outer_planes_before_relaxing": "CuS, Cu at 2.3 Å", "on_the_relaxed_bare_face": "each element's outermost atom lies at a depth of 0.0 Å for Cu and 0.2 Å for S", "note": "The lattice lengths are the unstrained crystal's, and the bare levels the strained film's.", "bare_work_function_eV": null}, "fit": "4 cells of CuS(0001) on 1 of Cu₂GeTe₃(101), with [2-1-10] along [11-1], in 45.8 Å² and 72 atoms; the film is strained by −3.1% and −3.2% in the plane and +1.5% along its normal", "values": {"work_of_separation_J_per_m2": 0.83, "shortest_distance_across_A": 2.35, "contact_potential_eV": null}, "standard_errors": {}, "definitions": {"work_of_separation_J_per_m2": "The energy to part the interface into two relaxed slabs, with the film still strained.", "shortest_distance_across_A": "The shortest distance between an atom of the substrate and one of the film.", "contact_potential_eV": "The film's work function less the substrate's, on the bare faces that join."}, "search": ["the learned potential PET-MAD, with D3's dispersion, relaxed 32 placings of 2 pairs of endings, and has a work of separation of 0.97 J/m² for this one", "Cu₂GeTe₃ ends, before relaxing and in one cell of its face, in Cu₂Ge, Te₃ at 0.9 Å", "CuS ends, before relaxing and in one cell of its face, in CuS, Cu at 2.3 Å"], "other_endings": null, "bonding": "shortest distance across 2.35 Å (S–Cu, the film's atom first); contacts within 1.17 times their covalent radii and 0.7 Å of both atoms' shortest: S–Cu 2.2 per nm² at 2.35 Å, Cu–Ge 2.2 per nm² at 2.36 Å, Cu–Cu 10.9 per nm² at 2.62–2.87 Å, Cu–Te 4.4 per nm² at 2.78–2.83 Å", "structure": {"cell_A": [[7.272, 0.0, 0.0], [3.63, 6.301, 0.0], [0.0, 0.0, 40.96]], "symbols": "Te Te Te Ge Cu Cu Te Te Te Ge Cu Cu Te Te Te Ge Cu Cu Te Te Te Ge Cu Cu Cu S S Cu Cu S Cu S S Cu Cu S Cu S S Cu Cu S Cu S S Cu Cu S Cu S S Cu Cu S Cu S S Cu Cu S Cu S S Cu Cu S Cu S S Cu Cu S", "substrate_atoms": 24, "positions_from_the_learned_potential_A": [[3.59, 2.08, 6.71], [7.31, 4.24, 6.7], [7.25, 0.05, 6.73], [4.85, 4.21, 7.52], [8.46, 2.14, 7.6], [4.85, 0.04, 7.61], [8.4, 6.28, 10.17], [1.27, 2.16, 10.16], [4.79, 4.3, 10.25], [6.07, 2.08, 11.0], [2.39, 0.08, 11.08], [9.64, 4.27, 11.08], [9.65, 4.18, 13.62], [2.48, 0.03, 13.62], [6.0, 2.22, 13.7], [3.64, 6.3, 14.46], [7.28, 4.27, 14.52], [3.58, 2.13, 14.53], [3.55, 2.06, 17.08], [7.34, 4.21, 17.07], [7.22, 0.12, 17.13], [4.85, 4.18, 17.97], [8.45, 2.16, 18.13], [4.79, 0.04, 18.05], [6.58, 5.37, 34.26], [1.13, 0.12, 33.95], [1.13, 0.13, 31.77], [4.77, 4.33, 31.02], [6.61, 5.39, 28.71], [4.79, 4.34, 28.71], [4.79, 4.34, 26.39], [1.16, 0.14, 25.63], [1.14, 0.12, 23.53], [6.6, 5.39, 22.77], [4.79, 4.36, 20.29], [6.63, 5.47, 20.56], [10.22, 5.37, 34.26], [4.77, 0.12, 33.95], [4.77, 0.13, 31.77], [8.4, 4.33, 31.02], [10.24, 5.39, 28.71], [8.43, 4.34, 28.71], [8.43, 4.34, 26.39], [4.79, 0.14, 25.63], [4.79, 0.13, 23.55], [10.22, 5.37, 22.76], [8.32, 4.33, 19.72], [10.13, 5.32, 20.52], [4.77, 2.22, 34.26], [2.95, 3.27, 33.95], [2.95, 3.28, 31.77], [2.95, 1.18, 31.02], [4.79, 2.24, 28.71], [2.98, 1.19, 28.71], [2.98, 1.19, 26.39], [2.97, 3.29, 25.63], [2.97, 3.27, 23.54], [4.8, 2.23, 22.79], [3.07, 1.2, 19.69], [4.83, 2.2, 20.58], [8.4, 2.22, 34.26], [6.58, 3.27, 33.95], [6.59, 3.28, 31.77], [6.59, 1.18, 31.02], [8.43, 2.24, 28.71], [6.61, 1.19, 28.71], [6.61, 1.19, 26.39], [6.61, 3.29, 25.63], [6.62, 3.29, 23.54], [8.42, 2.22, 22.75], [6.64, 1.13, 20.03], [8.49, 2.23, 20.46]], "relaxed_positions_A": [[3.59, 2.08, 6.71], [7.31, 4.24, 6.7], [7.25, 0.05, 6.73], [4.85, 4.21, 7.52], [8.46, 2.14, 7.6], [4.85, 0.04, 7.61], [8.4, 6.28, 10.17], [1.27, 2.16, 10.16], [4.79, 4.3, 10.25], [6.07, 2.08, 11.0], [2.39, 0.08, 11.08], [9.64, 4.27, 11.08], [9.63, 4.18, 13.62], [2.48, 0.05, 13.62], [5.99, 2.2, 13.71], [3.65, 6.29, 14.48], [7.26, 4.27, 14.51], [3.57, 2.15, 14.52], [3.53, 2.06, 17.08], [7.29, 4.16, 17.06], [7.19, 0.1, 17.15], [4.83, 4.17, 18.06], [8.44, 2.14, 18.13], [4.73, -0.01, 17.9], [6.59, 5.38, 34.26], [1.14, 0.13, 33.95], [1.15, 0.14, 31.77], [4.78, 4.34, 31.02], [6.62, 5.4, 28.71], [4.8, 4.35, 28.71], [4.8, 4.35, 26.38], [1.17, 0.15, 25.63], [1.15, 0.14, 23.53], [6.6, 5.41, 22.75], [4.8, 4.35, 20.41], [6.65, 5.48, 20.54], [10.23, 5.38, 34.26], [4.78, 0.13, 33.95], [4.78, 0.14, 31.77], [8.42, 4.34, 31.02], [10.26, 5.4, 28.71], [8.44, 4.35, 28.71], [8.44, 4.35, 26.38], [4.81, 0.15, 25.63], [4.8, 0.14, 23.54], [10.24, 5.38, 22.74], [8.35, 4.35, 19.68], [10.14, 5.34, 20.51], [4.78, 2.23, 34.26], [2.96, 3.28, 33.95], [2.96, 3.29, 31.77], [2.96, 1.19, 31.02], [4.81, 2.25, 28.71], [2.99, 1.2, 28.71], [2.99, 1.2, 26.38], [2.98, 3.3, 25.63], [2.98, 3.28, 23.54], [4.81, 2.25, 22.77], [3.07, 1.19, 19.67], [4.85, 2.18, 20.56], [8.41, 2.23, 34.26], [6.6, 3.28, 33.95], [6.6, 3.29, 31.77], [6.6, 1.19, 31.02], [8.44, 2.25, 28.71], [6.62, 1.2, 28.71], [6.62, 1.2, 26.38], [6.62, 3.3, 25.63], [6.62, 3.3, 23.53], [8.44, 2.24, 22.76], [6.71, 1.16, 20.2], [8.54, 2.27, 20.47]], "largest_force_eV_per_A": 0.026}, "notes_on_the_results": {"warnings": ["The comparison with measurements ranked the pairs of endings by their works of separation less the learned potential's costs of cutting their faces, and wasn't repeated with this ranking."], "why_null": "Values of bare_work_function_eV, contact_potential_eV and other_endings that aren't known to be sound are left out."}, "run_times": ["structure search with the learned potential PET-MAD and D3 (72 atoms): 132 s on 16 vCPUs (AMD EPYC).", "r²SCAN+rVV10 relaxation of a slab in our DFT code, 5 runs (24 to 72 atoms): 51 to 287 s each on 16 vCPUs (AMD EPYC).", "r²SCAN+rVV10 single point of a slab in our DFT code, 5 runs (24 to 72 atoms): 39 to 276 s each on 16 vCPUs (AMD EPYC).", "r²SCAN+rVV10 single points of two or three slabs that differ in their far faces, for the ranking, in our DFT code (12 to 24 atoms): 79 s on 16 vCPUs (Intel Xeon)."]}